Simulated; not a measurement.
{"formula": "MnC6N2H4Br2", "space_group": "P2_1", "property": "orbital make-up of the electronic states", "method": {"name": "r²SCAN+rVV10, with Löwdin's projections of the states", "program": "our DFT code", "known_error": "In our tests on 61 crystals, our DFT code and VASP agreed within 0.05 eV on a centre and 1 point on a share nine times in ten, but another choice of orbitals often changes a share by 10 to 60% of itself, and typically moves a centre by 0.1 eV, or by 0.3 for an early metal's d and 0.7 for a metal's p."}, "notes": ["Our DFT code projects the states on free atoms' orbitals, made orthogonal by Löwdin's method, and our own script averages over energy, so counts and shares are approximate.", "A shell's centre is the mean energy of the middle 80% of its filled states, over all its element's atoms, and its marks are the means around their 10% and 90% points. Its count includes its share of the bonds, so a formally empty shell has one too.", "What a shell has below the lowest energy that is counted, as in the 2s bands of N, O and F, is left out, so its count can be short.", "Energies are from the valence-band top, and states are counted down to −12 eV. A shell may have gaps between its marks, so its centre is a mean and needn't be a level. Weight in a distant band can pull a mark far out, and the centre too.", "The shares of the highest filled and the lowest empty state are means over any states that are degenerate with them. Those within 0.3 eV can differ, since a flatter band nearby can outweigh that state.", "The rest of the states lies in shells that aren't named, such as most elements' outer s, or in no orbital, as between the atoms. Most metals' empty p shells aren't projected on, so their neighbours' counts and shares take in part of that weight.", "These states are calculated without spin–orbit coupling, which would split Br 4p.", "The remaining notes are on the crystal's structure and ground state.", "Without a U, the gap in r²SCAN+rVV10 of a compound with moments on an open d shell can be several times too narrow.", "r²SCAN+rVV10 can choose the wrong magnetic order, or give one to a crystal that really has none."], "structure": {"cell": {"a": 3.795, "b": 16.433, "c": 7.052, "beta": 96.02}, "sites": [["Mn", "2a", 0.0302, 0, 0.117], ["C", "2a", 0.012, 0.2368, 0.7314], ["C", "2a", 0.0002, 0.6656, 0.1563], ["C", "2a", 0.0488, 0.812, 0.1858], ["C", "2a", 0.0345, 0.3788, 0.5361], ["C", "2a", 0.0908, 0.2337, 0.5418], ["C", "2a", 0.0995, 0.3064, 0.4441], ["N", "2a", -0.035, 0.3817, 0.7187], ["N", "2a", 0.0077, 0.6091, 0.0598], ["H", "2a", 0.1096, 0.8164, 0.0393], ["H", "2a", 0.0422, 0.4366, 0.4628], ["H", "2a", 0.1435, 0.176, 0.4759], ["H", "2a", 0.1607, 0.3084, 0.2978], ["Br", "2a", 0.4326, 0.563, 0.6608], ["Br", "2a", 0.4851, 0.9389, 0.8885]], "relaxed_in": "r²SCAN+rVV10", "starting_structure": "a measured one from the Crystallography Open Database"}, "values": {"filled_shells": {"Mn 3d": {"electrons_per_atom": 5.2, "centre_eV": -2.24, "lower_mark_eV": -3.8, "upper_mark_eV": -0.3}, "C 2p": {"electrons_per_atom": 2.4, "centre_eV": -6.05, "lower_mark_eV": -9.5, "upper_mark_eV": -2.9}, "N 2p": {"electrons_per_atom": 3.4, "centre_eV": -5.37, "lower_mark_eV": -7.8, "upper_mark_eV": -3.1}, "H 1s": {"electrons_per_atom": 0.6, "centre_eV": -6.88, "lower_mark_eV": -9.3, "upper_mark_eV": -4.5}, "Br 4p": {"electrons_per_atom": 5.6, "centre_eV": -2.24, "lower_mark_eV": -3.7, "upper_mark_eV": -1.1}}, "shares_within_0.3_eV_of_the_valence_band_top_percent": {"Mn 3d": 44, "Br 4p": 44, "N 2p": 5, "C 2p": 2, "the rest": 4}, "shares_within_0.3_eV_of_the_conduction_band_bottom_percent": {"C 2p": 72, "N 2p": 19, "Mn 3d": 4, "Br 4p": 2, "the rest": 3}, "shares_of_the_highest_filled_state_percent": {"Br 4p": 62, "Mn 3d": 36, "C 2p": 1, "the rest": 1}, "shares_of_the_lowest_empty_state_percent": {"C 2p": 68, "N 2p": 19, "Mn 3d": 7, "Br 4p": 2, "the rest": 4}}, "ground_state": {"method": "r²SCAN+rVV10", "program": "our DFT code", "energy_above_hull_meV_per_atom": 248, "magnetic_order": "antiferromagnetic"}, "run_times": {"this_property": ["Our DFT code, r²SCAN+rVV10 single point with density of states (60 atoms, 4×4×4 k-mesh, 8×8×8 k-mesh for the density of states, spin-polarised): 29 min on 16 vCPUs (AMD EPYC)."]}}